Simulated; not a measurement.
{"formula": "Ti3BiH", "space_group": "Pm-3m", "property": "plasma frequency and Fermi velocity", "method": {"name": "r²SCAN", "program": "The DFT code and BoltzTraP2 26.3.1", "known_error": "In our tests on 28 metals, its plasma frequencies missed the measured ones by 13% in the median and were mostly too high, most of all in the magnets Fe and FeSn, at 1.7 and 2.6 times the measured."}, "notes": ["BoltzTraP2 interpolated the bands from 1024 irreducible k-points. The sums over the Fermi surface are at 300 K, without spin–orbit coupling. The plasma frequency is Drude's, unscreened. All electrons are taken to have one mean free path λ, which isn't calculated. Correlations that make electrons heavier are left out.", "These are the figures of the magnetic order that is given, and can change much with that order."], "caution": "The crystal's structure or ground state is in some doubt; see the notes after the results.", "structure": {"cell": {"a": 4.213}, "sites": [["Ti", "3c", 0, 0.5, 0.5], ["Bi", "1a", 0, 0, 0], ["H", "1b", 0.5, 0.5, 0.5]], "relaxed_in": "r²SCAN", "starting_structure": "a calculated one, made by putting other elements into a structure from the Materials Project or the Crystallography Open Database and relaxing it with the learned potential PET-OMat"}, "values": {"plasma_frequency_eV": 2.46, "rms_fermi_velocity_1e5_m_per_s": 2.35, "resistivity_times_mean_free_path_1e-16_ohm_m2": 20.2}, "ground_state": {"method": "r²SCAN", "program": "dft", "energy_above_hull_meV_per_atom": 19, "magnetic_order": "antiferromagnetic"}, "notes_on_the_results": {"notes": ["On their own k-mesh, these sums have 0.63 states per eV and atom at the Fermi level.", "The remaining notes are on the crystal's structure and ground state.", "DFT often gives a metal weak moments that the real one lacks, so this one's may not be real.", "In its magnetic order, a distortion strains the crystal by up to 0.2%, which is averaged out in the structure that is given."]}, "run_times": {"this_property": ["r²SCAN single point with band energies, 7 runs (10 atoms, 9×9×9 k-mesh, spin-polarised): from 13 s (bands at 65 k-points) to 1.8 min (bands at 1,024 k-points) on 16 vCPUs (Intel Xeon), summing to 4.6 min.", "BoltzTraP2, band interpolation and Boltzmann transport, 4 runs (10 atoms, 12 bands): from 8 s (65 irreducible k-points) to 11 s (1,024 irreducible k-points) on 4 vCPUs (AMD EPYC), summing to 36 s.", "Together these used 77 vCPU-minutes."]}}